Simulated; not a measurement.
{"formula": "Sc5Te3", "space_group": "P6_3/mcm", "property": "magnetic ground state among collinear orders", "method": {"name": "r²SCAN", "program": "dft", "known_error": "On metals with no moment on V to Ni or in an f shell in our tests, it told rightly whether a magnet has a net moment or is an antiferromagnet in 4 of 7, gave moments to 7 of 18 that have no magnetic order, and made weak magnets' moments several times too large. Its competing phases and elements may have used any of our builds. Put on one zero, their energies agreed within 0.13 meV per atom in nine of ten, but about one magnetic run in fifty ended in another state."}, "notes": ["The moments are spins alone, and a site's is that within a sphere whose radius is about 0.4 of its atom's shortest bond.", "A label such as Sc1 counts that element's sites, in the structure's order.", "The values with spin–orbit coupling rest on a further run, with no atom moved and the spins started along c. All the others leave it out."], "caution": "Some of these results are doubtful; see the notes after them.", "structure": {"cell": {"a": 8.519, "c": 5.79}, "sites": [["Sc", "4d", "1/3", "2/3", 0], ["Sc", "6g", 0.2578, 0, 0.25], ["Te", "6g", 0.6191, 0, 0.25]], "relaxed_in": "r²SCAN", "starting_structure": "a calculated one from the Alexandria database"}, "values": {"magnetic_order": "antiferromagnetic", "kind_of_order_is_decided_in_this_method": true, "net_moment_μB_per_formula_unit": 0.0, "site_moments_μB": {"Sc1": [0.2, -0.2]}, "with_spin_orbit": {"sizes_of_spin_moments_μB": {"Sc": {"from": 0.0, "to": 0.21}}}, "without_it_on_the_same_k_points": {"sizes_of_spin_moments_μB": {"Sc": {"from": 0.0, "to": 0.21}}}, "list_of_orders": [{"order": "the ground state's order (spins opposed in half of the Sc1–Sc1 pairs at 2.89 Å, none at 4.92 Å and half at 5.71 Å)", "energy_meV_per_magnetic_atom": -6.6}, {"order": "spins opposed in half of the Sc1–Sc1 pairs at 2.89 Å, 2/3 at 4.92 Å and half at 5.71 Å", "energy_meV_per_magnetic_atom": -4.5}, {"order": "spins opposed in half of the Sc1–Sc1 pairs at 2.89 Å, 1/3 at 4.92 Å and half at 5.71 Å", "energy_meV_per_magnetic_atom": -4.2}, {"order": "spins opposed in half of the Sc1–Sc1 pairs at 2.89 Å, all at 4.92 Å and half at 5.71 Å", "energy_meV_per_magnetic_atom": -3.3}, {"order": "parallel spins (0.1 μB on Sc)", "energy_meV_per_magnetic_atom": 0}]}, "ground_state": {"method": "r²SCAN", "program": "dft", "energy_above_hull_meV_per_atom": 110}, "notes_on_the_results": {"notes": ["By their coarse meshes of k-points, the list's energies can be several meV off.", "Spins are opposed in half of the Sc1–Sc1 pairs at 2.90 Å. The spins form (001) layers 2.9 Å apart, two up and two down. The pairs that Te bridges at over 140° are Sc–Te–Sc at 5.71 Å (141°), half opposed. Only some starts reach its moments, and DFT often gives such a metal moments that the real one lacks, so this one's may not be real.", "This is the lowest state found from 14 collinear starts. The list's distances and energies, per magnetic atom, are from rougher runs with fewer k-points, on the structure relaxed from parallel spins. With the two compared states relaxed and with the full k-points, this state lies 6.9 meV per magnetic atom below parallel spins. The list leaves out the state without moments, which lies at +0.8. The atoms that count as magnetic here are 2/5 of the Sc."]}}